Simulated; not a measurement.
{"formula": "Ca2ScPd4Ga3", "space_group": "P-4m2", "property": "optical response and colour of a metal", "method": {"name": "r²SCAN", "program": "dft", "known_error": "In our tests on 21 metals, its reflectance near 633 nm missed the measured one by 4 percentage points in the median, but by 19 to 28 in copper, TiN and AuAl₂, and in an earlier test by 38 in VN."}, "notes": ["The spectrum is that of independent particles, without local fields or spin–orbit coupling. The free electrons' damping isn't calculated, but taken as 0.1 eV. The transitions between bands are smeared by 0.1 eV, and their lifetimes, which would smooth peaks and dips, are left out.", "A reflectance is a flat surface's at normal incidence, and the colour is that of its mirror reflection in daylight. They and ε are means over polarisations. The film is free-standing and has that mean ε, and the sunlight is AM1.5G. The sphere is far smaller than the wavelength, and a value for a range is a mean over photon energy.", "The lowest plasmon is taken as the first energy at which ε₁ rises through zero with an ε₂ under 2, or under 5 if that zero is sharp. The strongest peak of energy loss can lie far higher. Over 8 eV ε₁ often grazes zero, so the plasmon can be many eV wide, and another zero could have counted. Its energy hasn't been tested against measurement."], "structure": {"cell": {"a": 4.152, "c": 11.237}, "sites": [["Ca", "2g", 0, 0.5, 0.2619], ["Sc", "1a", 0, 0, 0], ["Pd", "1c", 0.5, 0.5, 0.5], ["Pd", "1d", 0, 0, 0.5], ["Pd", "2g", 0, 0.5, 0.8507], ["Ga", "1b", 0.5, 0.5, 0], ["Ga", "2g", 0, 0.5, 0.6275]], "relaxed_in": "r²SCAN", "starting_structure": "a calculated one from the Alexandria database"}, "values": {"unscreened_plasma_energy_of_free_electrons_eV": 3.37, "least_unscreened_plasma_energy_over_polarisations_eV": 2.24, "polarisation_of_plasmon_and_onset": "across c", "lowest_plasmon_eV": 11.26, "interband_onset_eV": null, "reflectance_percent": {"450 nm": 48, "550 nm": 60, "633 nm": 61, "650 nm": 61}, "permittivity_at_633_nm": {"ε1": -7.6, "ε2": 14}, "interband_ε2": {"0.5 eV": 77, "0.75 eV": 58, "1 eV": 39, "1.25 eV": 29, "1.5 eV": 24, "2 eV": 13, "3 eV": 7.2, "5 eV": 6.0}, "plasmonic_quality_−ε1/ε2_at_633_nm": 0.56, "colour_CIELAB": {"L*": 82, "a*": -4, "b*": 10, "C*": 11}, "sunlight_absorbed_by_an_opaque_piece_percent": 37, "daylight_through_a_10_nm_film_percent": 34, "width_of_hyperbolic_range_eV": 0.0, "absorption_of_a_small_sphere_in_water_um2_per_um3": {"400 to 700 nm": 27, "700 to 1350 nm": 5.4}, "mean_interband_ε2_from_800_to_2500_nm": 44}, "ground_state": {"method": "r²SCAN", "program": "dft", "energy_above_hull_meV_per_atom": 41, "magnetic_order": "none"}, "notes_on_the_results": {"notes": ["The free electrons' plasma energy is 3.37 eV (3.8 across c and 2.2 along c). The plasmon is given for light polarised across c, where the crystal conducts best. That polarisation's ε₁ first rises through zero at 8.11 eV, but with an ε₂ of 3.1 that is too damped to count as a plasmon. With such a loss a zero counts only if its width is under a fifth of its energy, and this one's width is more than that energy. The lowest zero that is sharp, or has little loss, is the plasmon at 11.26 eV.", "For light polarised across c, the ε₂ of the transitions between bands is already over 1 at 0.3 eV, the lowest energy that is looked at, so no onset is given. A clear window, in which it stays under 1 just above the plasmon, is looked for only where the plasmon lies under 5 eV.", "At 633 nm, by axis, ε is −3.3 + 14i across c and −16 + 12i along c. Depending on the polarisation, it reflects 53% across c and 76% along c, a contrast of 23 points.", "Between 0.5 and 5 eV, a small sphere of it in water absorbs with its most prominent peak at 2.92 eV, where its cross-section for each volume is 45 μm² per μm³ and ε is −3.0 + 4.4i for the polarisation that absorbs most. By 5 eV that cross-section has risen further, to 76. The sphere's plasmon needs ε₁ near −3.5 and a small ε₂.", "From 0.3 eV, the lowest energy that is looked at, to 0.67 eV, ε₁ is negative for one polarisation and positive for another, and that is the widest of several such stretches. But to count as hyperbolic it has to be larger in size than ε₂ in both, and no such range is 0.05 eV wide. Within that stretch it comes nearest at 0.44 eV, where ε is −81 + 89i across c and 41 + 116i along c."]}, "run_times": {"this_property": ["r²SCAN single point with independent-particle optics (10 atoms, 324 k-points, 162-point k-mesh for the optics, 166 bands, k·p interpolation between the k-points): 2.1 min on 4 vCPUs (AMD EPYC)."]}}